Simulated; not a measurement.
{"formula": "C12H13IN2O4", "space_group": "P2_1", "property": "orbital make-up of the electronic states", "method": {"name": "r²SCAN+rVV10, with Löwdin's projections of the states", "program": "our DFT code", "known_error": "In our tests on 61 crystals, our DFT code and VASP agreed within 0.05 eV on a centre and 1 point on a share nine times in ten, but another choice of orbitals often changes a share by 10 to 60% of itself, and typically moves a centre by 0.1 eV, or by 0.3 for an early metal's d and 0.7 for a metal's p."}, "notes": ["Our DFT code projects the states on free atoms' orbitals, made orthogonal by Löwdin's method, and our own script averages over energy, so counts and shares are approximate.", "A shell's centre is the mean energy of the middle 80% of its filled states, over all its element's atoms, and its marks are the means around their 10% and 90% points. Its count includes its share of the bonds, so a formally empty shell has one too.", "Energies are from the valence-band top, and states are counted down to −12 eV. A shell may have gaps between its marks, so its centre is a mean and needn't be a level. Weight in a distant band can pull a mark far out, and the centre too.", "The shares of the highest filled and the lowest empty state are means over any states that are degenerate with them. Those within 0.3 eV can differ, since a flatter band nearby can outweigh that state.", "The rest of the states lies in shells that aren't named, such as most elements' outer s, or in no orbital, as between the atoms.", "These states are calculated without spin–orbit coupling, which would split I 5p.", "The remaining notes are on the crystal's structure and ground state.", "In a crystal of molecules, the gap in r²SCAN+rVV10 was typically 35 to 45% narrower than by G₀W₀ in our tests."], "caution": "Some of these results are doubtful; see the notes after them.", "structure": {"cell": {"a": 4.416, "b": 17.842, "c": 8.278, "beta": 93.54}, "sites": [["C", "2a", 0.0294, 0, 0.0726], ["C", "2a", 0.0706, 0.3759, 0.472], ["C", "2a", 0.084, 0.0697, 0.1489], ["C", "2a", 0.0651, 0.6338, 0.9113], ["C", "2a", 0.1004, 0.2755, 0.6552], ["C", "2a", 0.1166, 0.7369, 0.4348], ["C", "2a", 0.1757, 0.4962, 0.0626], ["C", "2a", 0.1477, 0.8405, 0.6237], ["C", "2a", 0.2029, 0.9322, 0.1275], ["C", "2a", 0.2512, 0.7685, 0.579], ["C", "2a", 0.2685, 0.6292, 0.0449], ["C", "2a", 0.3223, 0.5601, 0.1199], ["H", "2a", 0.0181, 0.6872, 0.8534], ["H", "2a", 0.158, 0.4308, 0.444], ["H", "2a", 0.1718, 0.3243, 0.0066], ["H", "2a", 0.2114, 0.4425, 0.1219], ["H", "2a", 0.2063, 0.2544, 0.7676], ["H", "2a", 0.1845, 0.6818, 0.3961], ["H", "2a", 0.2391, 0.8672, 0.7338], ["H", "2a", 0.3589, 0.3734, 0.6767], ["H", "2a", 0.3698, 0.0239, 0.2924], ["H", "2a", 0.3845, 0.6795, 0.0887], ["H", "2a", 0.5235, 0.3223, -0.0101], ["H", "2a", 0.4537, 0.2554, 0.2223], ["H", "2a", 0.4776, 0.1793, 0.355], ["O", "2a", 0.1636, 0.8718, 0.051], ["O", "2a", 0.2818, 0.0761, 0.2782], ["O", "2a", 0.3523, 0.293, 0.0274], ["O", "2a", 0.3912, 0.9396, 0.2497], ["N", "2a", 0.192, 0.3439, 0.6088], ["N", "2a", 0.4669, 0.733, 0.6687], ["I", "2a", 0.4028, 0.0557, 0.6638]], "relaxed_in": "r²SCAN+rVV10", "starting_structure": "a measured one from the Crystallography Open Database"}, "values": {"filled_shells": {"C 2p": {"electrons_per_atom": 2.6, "centre_eV": -5.45, "lower_mark_eV": -9.9, "upper_mark_eV": -1.5}, "H 1s": {"electrons_per_atom": 0.6, "centre_eV": -7.03, "lower_mark_eV": -10.4, "upper_mark_eV": -4.2}, "O 2p": {"electrons_per_atom": 4.8, "centre_eV": -4.16, "lower_mark_eV": -8.4, "upper_mark_eV": -1.5}, "N 2p": {"electrons_per_atom": 3.6, "centre_eV": -6.18, "lower_mark_eV": -10.1, "upper_mark_eV": -1.1}, "I 5p": {"electrons_per_atom": 4.9, "centre_eV": -2.09, "lower_mark_eV": -4.8, "upper_mark_eV": -0.9}}, "shares_within_0.3_eV_of_the_valence_band_top_percent": {"C 2p": 60, "I 5p": 20, "O 2p": 18, "N 2p": 1, "the rest": 1}, "shares_within_0.3_eV_of_the_conduction_band_bottom_percent": {"C 2p": 78, "O 2p": 12, "N 2p": 2, "I 5p": 1, "H 1s": 1, "the rest": 6}, "shares_of_the_highest_filled_state_percent": {"C 2p": 60, "I 5p": 19, "O 2p": 18, "the rest": 2}, "shares_of_the_lowest_empty_state_percent": {"C 2p": 78, "O 2p": 14, "N 2p": 2, "the rest": 5}}, "ground_state": {"method": "r²SCAN+rVV10", "program": "our DFT code", "energy_above_hull_meV_per_atom": 196, "magnetic_order": "none"}, "notes_on_the_results": {"notes": ["What a shell has below the lowest energy that is counted, as in the 2s bands of N, O and F, is left out, so its count can be short. That limit may run through a band here, so the marks and centres of H 1s and N 2p may depend on it."]}, "run_times": {"this_property": ["Our DFT code, r²SCAN+rVV10 single point with density of states (64 atoms, 54 k-points, 364-point k-mesh for the density of states): 9.4 min on 16 vCPUs (Intel Xeon)."]}}